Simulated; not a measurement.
{"formula": "Hf3AuC", "space_group": "Cmcm", "property": "plasma frequency and Fermi velocity", "method": {"name": "r²SCAN", "program": "The DFT code and BoltzTraP2 26.3.1", "known_error": "In our tests on 28 metals, its plasma frequencies missed the measured ones by 13% in the median and were mostly too high, most of all in the magnets Fe and FeSn, at 1.7 and 2.6 times the measured."}, "notes": ["BoltzTraP2 interpolated the bands from 551 irreducible k-points. The sums over the Fermi surface are at 300 K, without spin–orbit coupling. The plasma frequency is Drude's, unscreened. All electrons are taken to have one mean free path λ, which isn't calculated. Correlations that make electrons heavier are left out."], "structure": {"cell": {"a": 3.346, "b": 11.616, "c": 8.952}, "sites": [["Hf", "4c", 0, 0.0491, 0.25], ["Hf", "8f", 0, 0.3735, 0.0526], ["Au", "4c", 0, 0.748, 0.25], ["C", "4a", 0, 0, 0]], "relaxed_in": "r²SCAN", "starting_structure": "a calculated one from the Open Quantum Materials Database"}, "values": {"plasma_frequency_eV": 3.04, "rms_fermi_velocity_1e5_m_per_s": 3.78, "resistivity_times_mean_free_path_1e-16_ohm_m2": 20.8, "lowest_plasma_frequency_eV": 2.03, "highest_plasma_frequency_eV": 3.73, "resistivity_times_mean_free_path_along_best_axis_1e-16_ohm_m2": 14.8, "resistivity_times_mean_free_path_along_worst_axis_1e-16_ohm_m2": 46.1}, "ground_state": {"method": "r²SCAN", "program": "dft", "energy_above_hull_meV_per_atom": 0, "magnetic_order": "none"}, "notes_on_the_results": {"notes": ["The plasma frequency is 3.73 eV along a, 3.13 along c and 2.03 along b, with a root mean square of 3.04. On their own k-mesh, these sums have 0.43 states per eV and atom at the Fermi level.", "The resistivity times λ is 14.8 × 10⁻¹⁶ Ω m² along a, 18.2 along c and 46.1 along b, with a harmonic mean of 20.8."]}, "run_times": {"this_property": ["r²SCAN single point with band energies, 5 runs (10 atoms, 288 k-points): from 12 s (bands at 88 k-points) to 29 s (bands at 320 k-points) on 16 vCPUs (AMD EPYC), summing to 1.9 min.", "BoltzTraP2, band interpolation and Boltzmann transport, 3 runs (10 atoms, 7 bands): from 2 s (88 irreducible k-points) to 4 s (551 irreducible k-points) on 4 vCPUs (AMD EPYC), summing to 8 s.", "Together these used 30 vCPU-minutes."]}}